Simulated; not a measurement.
{"formula": "MgAg6Zn5", "space_group": "Immm", "property": "orbital make-up of the electronic states", "method": {"name": "r²SCAN, with Löwdin's projections of the states", "program": "our DFT code", "known_error": "In our tests on 61 crystals, our DFT code and VASP agreed within 0.05 eV on a centre and 1 point on a share nine times in ten, but another choice of orbitals often changes a share by 10 to 60% of itself, and typically moves a centre by 0.1 eV, or by 0.3 for an early metal's d and 0.7 for a metal's p."}, "notes": ["Our DFT code projects the states on free atoms' orbitals, made orthogonal by Löwdin's method, and our own script averages over energy, so counts and shares are approximate.", "A shell's centre is the mean energy of the middle 80% of its filled states, over all its element's atoms, and its marks are the means around their 10% and 90% points. Its count includes its share of the bonds, so a formally empty shell has one too.", "In our tests against measurement (in arXiv:1505.05245 and arXiv:2007.11150), r²SCAN put the d states of Zn and Cd 1.6 to 3.2 eV too high.", "Energies are from the Fermi level, and states are counted down to −12 eV, or −17 for Zn 3d. A shell may have gaps between its marks, so its centre is a mean and needn't be a level. Weight in a distant band can pull a mark far out, and the centre too.", "Densities of states are of both spins, and are converged to about 5%, except beside narrow peaks and in dips. Those at the Fermi level are averaged over about 0.1 eV, so beside a steep edge they take in its tail."], "caution": "Some of these results are doubtful; see the notes after them.", "structure": {"cell": {"a": 4.441, "b": 6.449, "c": 13.283}, "sites": [["Mg", "2a", 0, 0, 0], ["Ag", "4h", 0, 0.2379, 0.5], ["Ag", "8l", 0, 0.2561, 0.171], ["Zn", "2d", 0.5, 0, 0.5], ["Zn", "4i", 0, 0, 0.3323], ["Zn", "4j", 0.5, 0, 0.1603]], "relaxed_in": "r²SCAN", "starting_structure": "a calculated one from the Alexandria database"}, "values": {"filled_shells": {"Ag 4d": {"electrons_per_atom": 9.9, "centre_eV": -5.43, "lower_mark_eV": -6.8, "upper_mark_eV": -4.5}, "Zn 3d": {"electrons_per_atom": 10.0, "centre_eV": -7.82, "lower_mark_eV": -8.1, "upper_mark_eV": -6.9}}, "states_at_the_fermi_level_per_eV_per_atom": 0.22, "mean_states_per_eV_per_atom_in_ranges_from_the_fermi_level": {"−1.5 to 0 eV": 0.27, "−0.3 to 0 eV": 0.23, "0 to 0.3 eV": 0.24, "0 to 1.5 eV": 0.2}, "shares_at_the_fermi_level_percent": {"Ag 4d": 7, "Zn 3d": 1, "the rest": 92}, "states_at_the_fermi_level_per_eV_per_atom_of_its_element": {"Ag 4d": 0.03, "Zn 3d": 0.004}}, "ground_state": {"method": "r²SCAN", "program": "our DFT code", "energy_above_hull_meV_per_atom": 15, "magnetic_order": "none"}, "notes_on_the_results": {"notes": ["Within 1.5 eV of the Fermi level the density of states, per eV and atom and averaged over about 0.1 eV, is highest (0.32) at the lower end of that range. Within 1.5 eV of the Fermi level it is lowest (0.17) at +1.40 eV.", "The rest of the states lies in shells that aren't named, such as most elements' outer s, or in no orbital, as between the atoms. At the Fermi level it is so large that the named shells are a poor description. Most metals' empty p shells aren't projected on, so their neighbours' counts and shares take in part of that weight."]}, "run_times": {"this_property": ["Our DFT code, r²SCAN single point with density of states (12 atoms, 9×9×9 k-mesh, 16×16×16 k-mesh for the density of states): 67 s on 16 vCPUs (AMD EPYC)."]}}